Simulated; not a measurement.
{"formula": "PrNi2Si2", "space_group": "I4/mmm", "property": "optical response and colour of a metal", "method": {"name": "r²SCAN", "program": "our DFT code", "known_error": "In our tests on 21 metals, its reflectance near 633 nm missed the measured one by 4 percentage points in the median, but by 19 to 28 in copper, TiN and AuAl₂, and in an earlier test by 38 in VN."}, "notes": ["The spectrum is that of independent particles, without local fields or spin–orbit coupling. The free electrons' damping isn't calculated, but taken as 0.1 eV. The transitions between bands are smeared by 0.1 eV, and their lifetimes, which would smooth peaks and dips, are left out.", "A reflectance is a flat surface's at normal incidence, and the colour is that of its mirror reflection in daylight. They and ε are means over polarisations. The film is free-standing and has that mean ε, and the sunlight is AM1.5G. The sphere is far smaller than the wavelength, and a value for a range is a mean over photon energy. The dip is the lowest clear local minimum from 390 to 750 nm, and its place is only rough.", "The 4f electrons of Pr are held in the core, so every transition from or to them is missing.", "The lowest plasmon is taken as the first energy at which ε₁ rises through zero with an ε₂ under 2, or under 5 if that zero is sharp. The strongest peak of energy loss can lie far higher. Over 8 eV ε₁ often grazes zero, so the plasmon can be many eV wide, and another zero could have counted. Its energy hasn't been tested against measurement.", "The remaining notes are on the crystal's structure and ground state.", "Pr is calculated as trivalent, with its 4f electrons held in the core, so their moment and levels are left out. Its PAW file is pslibrary's, regenerated with an added f projector that was set by agreement with VASP."], "values": {"unscreened_plasma_energy_of_free_electrons_eV": 4.9, "least_unscreened_plasma_energy_over_polarisations_eV": 4.51, "polarisation_of_plasmon_and_onset": "along c", "lowest_plasmon_eV": 16.07, "interband_onset_eV": null, "reflectance_percent": {"450 nm": 38, "550 nm": 33, "633 nm": 42, "650 nm": 44}, "permittivity_at_633_nm": {"ε1": -0.04, "ε2": 9.1}, "dip_in_reflectance": {"wavelength_nm": 550, "reflectance_percent": 33}, "interband_ε2": {"0.5 eV": 61, "0.75 eV": 32, "1 eV": 18, "1.25 eV": 13, "1.5 eV": 11, "2 eV": 8.5, "3 eV": 10, "5 eV": 9.3}, "plasmonic_quality_−ε1/ε2_at_633_nm": 0.0, "colour_CIELAB": {"L*": 66, "a*": 6, "b*": -4, "C*": 7}, "sunlight_absorbed_by_an_opaque_piece_percent": 45, "daylight_through_a_10_nm_film_percent": 45, "width_of_hyperbolic_range_eV": 0.0, "absorption_of_a_small_sphere_in_water_um2_per_um3": {"400 to 700 nm": 20, "700 to 1350 nm": 9.0}, "mean_interband_ε2_from_800_to_2500_nm": 24}, "structure": {"cell": {"a": 4.053, "c": 9.642}, "sites": [["Pr", "2a", 0, 0, 0], ["Ni", "4d", 0, 0.5, 0.25], ["Si", "4e", 0, 0, 0.3669]], "relaxed_in": "r²SCAN", "starting_structure": "a measured one from the Crystallography Open Database"}, "ground_state": {"method": "r²SCAN", "program": "our DFT code", "energy_above_hull_meV_per_atom": 0, "magnetic_order_without_4f_moments": "none"}, "notes_on_the_results": {"notes": ["The free electrons' plasma energy is 4.90 eV (4.5 across c and 5.6 along c). The plasmon is given for light polarised along c, where the crystal conducts best. That polarisation's ε₁ first rises through zero at 2.04 eV, but with an ε₂ of 4.6 that is too damped to count as a plasmon. With such a loss a zero counts only if its width is under a fifth of its energy, and this one's width is 0.43 eV. The lowest zero that is sharp, or has little loss, is the plasmon at 16.07 eV.", "Up to 8 eV, the mean ε₂ of the transitions between bands has a local peak of 11 at 5.3 eV. For light polarised along c, the ε₂ of the transitions between bands is already over 1 at 0.3 eV, the lowest energy that is looked at, so no onset is given. A clear window, in which it stays under 1 just above the plasmon, is looked for only where the plasmon lies under 5 eV.", "At 633 nm, by axis, ε is 0.76 + 11i across c and −1.7 + 4.6i along c. Depending on the polarisation, it reflects 43% across c and 40% along c, a contrast of 3 points.", "Between 0.5 and 5 eV, a small sphere of it in water absorbs with its most prominent peak at 1.91 eV, where its cross-section for each volume is 24 μm² per μm³ and ε is −2.7 + 4.7i for the polarisation that absorbs most. By 5 eV that cross-section has risen further, to 37. The sphere's plasmon needs ε₁ near −3.5 and a small ε₂.", "From 5.70 eV to 6.04 eV, ε₁ is negative for one polarisation and positive for another, and that is the widest of several such stretches. But to count as hyperbolic it has to be larger in size than ε₂ in both, and no such range is 0.05 eV wide. Within that stretch it comes nearest at 5.88 eV, where ε is 0.90 + 9.5i across c and −0.97 + 11i along c."]}, "run_times": {"this_property": ["Our DFT code, r²SCAN single point with independent-particle optics (5 atoms, 864 k-points, 40 empty bands): 4.5 min on 4 vCPUs (AMD EPYC)."]}}